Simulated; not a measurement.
{"fragment": "Si3H8", "formula": "Si3H8", "covered_by": "CO*, 9 in the cell, or 7.8 a nm²", "face": "NiSi₂(111)", "about": "Part of a network of reactions for the thermal atomic layer deposition of NiSi2 on itself. The slab was cut from the crystal at rev-vdW-DF2's lattice (a = 5.437 Å), and is 10.9 Å thick, with its lowest 50% of atoms held and Si outermost. In rev-vdW-DF2 it had the lowest surface energy of 18 endings of 9 low-index faces that aren't polar, each in its smallest cell, at chemical potentials midway between those of the film's equilibria with its two neighbouring solids. In rev-vdW-DF2's tests of this slab with Cl, CO and an adatom, a finer k-mesh than the energies' moved an energy of adsorption by up to 0.02 eV (2.5%), a wider cell (where the site was the same) by 0.009 eV (1.1%), and more held layers by 0.01 eV (1.2%), where the percentages are of those energies' mean size.", "method": "Plane-wave PAW DFT in our DFT code. rev-vdW-DF2 made the structures and vibrations, from starts that learned potentials proposed, and r²SCAN+rVV10, optB88-vdW and RPBE are single points on those structures. optB88-vdW is close kin to rev-vdW-DF2, so their agreement shows little. RPBE has no dispersion, so it binds large fragments too weakly, to the slab and to each other. A star marks what is adsorbed. Energies are electronic, with no zero-point energy unless they say so. PET-MAD ran with D3 dispersion. The slab is Ni36Si72, with its lowest 54 atoms held, in a cell of 1.15 nm² by 30 Å, with a dipole correction. Its k-mesh is 2×2 shifted for structures and 3×3 shifted for energies, which are extrapolated from a Gaussian smearing of 0.2 eV. Each energy had a search for lower electronic states. rev-vdW-DF2's also tested for a magnet, and the other methods have spin only where it found one. In a bond or a structure the slab's atoms are marked (s) and the layer's (l), and z is from the slab's highest atom under the layer alone. Atoms count as bonded within 1.22 times the sum of their covalent radii plus 0.1 Å, and hollows of different stacking aren't told apart. Wavenumbers are with the slab held still, so by the reduced mass the stretch of a bond to one of its atoms is too low, by up to about half where that atom is much the lighter. The layer is held still too, so the stretch of a heavy atom's bond to one of its light atoms can be several times too low. The layer's copies are spectators, and whatever the equation names is added to them. Every structure has that same count, which stay whole on the slab but are arranged anew, and its energy is taken against the layer alone, as its own search arranged it, which needn't be the lowest way. What is added can squeeze the spectators into the rest of a small cell, which can cost more than on a wide face at this coverage. Only a metal atom that is added, bare or in a complex, may bond to spectators, and not if one of its ligands is their like. Any other bond to one counts as another species, and so as another step. Whether such a layer would form, or last at a process's temperature, isn't tested here.", "the_layer_alone_in_rev-vdW-DF2": {"copies_by_their_bonds": {"C to 1 Si": 5, "C to 1 Ni and 1 Si": 4}}, "known_errors": ["Against 9 binding energies of H, O and small molecules on Ru, Rh and Ir, derived from measurements, the mean absolute error was 0.33 eV (29% of the mean size) in rev-vdW-DF2, 0.49 (43%) in r²SCAN+rVV10, 0.33 (29%) in optB88-vdW and 0.29 (25%) in RPBE. In rev-vdW-DF2, all of them were too strong. RPBE's error is mostly that of NH₃ and two alkanes, which it binds too weakly or not at all. In rev-vdW-DF2, 7 differences between them of over 0.2 eV (0.61 on average) were 25% off, and 100% had the right sign. So rev-vdW-DF2 missed our pass mark (0.2 eV and 25%, with differences under 50% off and 85% right in sign). Trends between faces are barely tested. No measured case had a halogen, a precursor or a large ligand, or was on Mo or a compound.", "That check is of clean faces. Among spectators only two values were checked, water's binding among O on Ru and CO's barrier to burning among O on Rh (with 0.44 of a layer, against the measured 0.5), and the mean absolute error was 0.18 eV (20% of the mean size) in rev-vdW-DF2, 0.33 (37%) in r²SCAN+rVV10, 0.18 (21%) in optB88-vdW and 0.27 (30%) in RPBE. These are too few for a pass.", "A lower arrangement may exist. A fragment that is no step's reactant has seldom had such a start.", "Of 161 random states and tops on covered faces, a search twice as long from another seed found one lower by over 0.1 eV for 29 (18%), by 1.12 eV at most, and only a higher one for 25. It found one for 1 of the 2 that had none.", "In 14 random cases with no spin in the narrower cells, VASP's r²SCAN+rVV10 gave the saddles' heights over their two ends within 0.008 eV of this program's on average (1.0% of their mean size), and 0.04 eV at worst."], "search": "The learned potential PET-MAD relaxed 112 starts, and then 64 changes to the lowest. The starts brought the free molecule down onto the layer or into a hole in it, or took its poses from the clean face, so a lower form may lie behind a barrier. Some were set aside, as two spectators came within bonding distance (47 starts); a spectator rose out of contact with the slab (1 start). Another learned potential relaxed the lowest again. DFT relaxed 4 of the proposed structures.", "reaction": "Si3H8(g) → Si3H8*", "its_energy_eV": {"covered": {"rev-vdW-DF2": -0.58, "r²SCAN+rVV10": -0.57, "signs": "differ, but only by RPBE's"}, "clean": {"rev-vdW-DF2": -0.53, "r²SCAN+rVV10": -0.51, "optB88-vdW": -0.64, "RPBE": 0.29}}, "rise_from_the_clean_face_eV": {"rev-vdW-DF2": -0.05, "r²SCAN+rVV10": -0.06, "signs": "differ, but only by RPBE's"}, "in_rev-vdW-DF2": {"bonded": "it lies clear of the slab", "bonded_on_the_clean_face": "no bond to the slab", "bonds_to_the_slab_Å": "none, and the nearest contact is 2.75 Å", "own_bonds_Å": {"Si1–H2": 1.49, "Si1–H3": 1.49, "Si1–H4": 1.51, "Si1–Si5": 2.35, "Si5–H6": 1.51, "Si5–H7": 1.5, "Si5–Si8": 2.35, "Si8–H9": 1.5, "Si8–H10": 1.49, "Si8–H11": 1.49}, "bader_charge_e": 0.06, "bader_charges_e": {"Si1": 1.92, "Si5": 1.22, "Si8": 2.01}, "work_function_eV": {"the_layer_alone": 5.45, "with_it": 5.28}, "wavenumbers_cm-1": "39 47 55 62 72 98 108 168 172 347 375 424 440 469 548 559 679 699 838 848 897 910 913 917 921 2039 2062 2142 2147 2157 2162 2170 2184", "to_the_nearest_spectators_Å": ["H10–O(l) 2.91", "Si8–O(l) 3.27", "Si5–O(l) 3.31"], "structure_Å": "Si1 0.00 0.00 3.72; H2 1.20 0.41 4.51; H3 -1.21 0.68 4.26; H4 0.20 0.47 2.30; Si5 -0.25 -2.34 3.73; H6 -0.32 -2.81 2.29; H7 0.96 -2.97 4.34; Si8 -2.17 -3.00 4.92; H9 -1.92 -2.65 6.35; H10 -3.37 -2.27 4.45; H11 -2.38 -4.47 4.82; O(l) -3.91 -0.19 2.48; O(l) -3.08 -3.80 1.88; O(l) 2.48 -1.55 2.03"}, "doubts": ["Some of these results are doubtful; see the notes after them."], "notes_on_the_results": {"doubts": ["Si3H8*, with the layer, moves an atom of the slab by about 0.87 Å, so it doesn't simply lie on the face as that was cut.", "In rev-vdW-DF2 1 of 4 starts of Si3H8* didn't stay as they were. The lowest of those bonded to a spectator, or changed or pushed off one, 0.02 eV below the given state, which may be short-lived.", "The layer itself may not last. In rev-vdW-DF2 a structure of it in which two copies came within bonding distance lay 0.56 eV lower, and was set aside."]}, "run_times": ["a search for a fragment's layers with the learned potential PET-MAD (144 atoms): 4,482 s on 16 vCPUs (AMD EPYC).", "anneals by molecular dynamics, and relaxations with a learned potential, and not DFT (126 atoms): 130 s on one shared H100.", "relaxations with a learned potential, and not DFT, 2 runs (126 to 137 atoms): 1 to 2 s each on one shared H100.", "rev-vdW-DF2 relaxation of a slab in our DFT code, 9 runs (126 to 137 atoms): 188 to 568 s each on 16 vCPUs (AMD EPYC, Intel Xeon).", "rev-vdW-DF2 single point on a slab in our DFT code, with a search for lower electronic states, 6 runs (126 to 137 atoms): 38 to 568 s each on 16 vCPUs (AMD EPYC, Intel Xeon).", "a search for a fragment's poses with the learned potential PET-MAD (119 atoms): 942 s on 16 vCPUs (AMD EPYC).", "a search for a fragment's poses among spectators with the learned potential PET-MAD (137 atoms): 1,031 s on 16 vCPUs (AMD EPYC).", "r²SCAN+rVV10 single point on a slab in our DFT code, with a search for lower electronic states, 3 runs (126 to 137 atoms): 183 to 677 s each on 16 vCPUs (AMD EPYC, Intel Xeon).", "optB88-vdW single point on a slab in our DFT code, with a search for lower electronic states, 3 runs (126 to 137 atoms): 71 to 225 s each on 16 vCPUs (AMD EPYC, Intel Xeon).", "RPBE single point on a slab in our DFT code, with a search for lower electronic states, 3 runs (126 to 137 atoms): 83 to 156 s each on 16 vCPUs (AMD EPYC, Intel Xeon).", "rev-vdW-DF2 force constants of an adsorbate by finite differences in our DFT code, 2 runs (137 atoms): 474 to 881 s each on 16 vCPUs (AMD EPYC, Intel Xeon)."]}